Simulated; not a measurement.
{"formula": "K3Ta3O6(BO3)2", "space_group": "P-62m", "property": "electric field gradients and quadrupole couplings", "method": {"name": "r²SCAN", "program": "dft", "known_error": "In our tests on 74 crystals, 83 quadrupole couplings of various elements lay typically 10% from the measured ones, and within 25% four times in five, though small ones can be far off."}, "notes": ["The gradients are for atoms at rest. Vzz is the tensor's principal value of largest size. A coupling is the size of eQVzz/h, for the isotope's tabulated quadrupole moment Q (Stone, IAEA, INDC(NDS)-0833, 2021). A site's number counts its element's sites in the structure's order.", "Spin–orbit coupling is left out, which can move the gradients at and beside Ta. In our tests it moved some heavy elements' by next to nothing, and Bi's in Bi₂Se₃ by over half.", "The remaining notes are on the crystal's structure and ground state.", "In a wide-gap oxide of Ti, V, Nb, Ta, Mo or W, the gap in r²SCAN is typically 0 to 15% below the measured edge of absorption, by our tests."], "values": {"sites": {"K": {"Vzz_1e21_V_per_m2": 1.97, "asymmetry": 0.48, "isotope": "39K", "quadrupole_coupling_size_MHz": 2.87, "highest_NQR_line_MHz": 1.49}, "Ta": {"Vzz_1e21_V_per_m2": -13.2, "asymmetry": 0.05, "isotope": "181Ta", "quadrupole_coupling_size_MHz": 1014, "highest_NQR_line_MHz": 217}, "B": {"Vzz_1e21_V_per_m2": 2.4, "asymmetry": 0.0, "Vzz_axis": "along c", "isotope": "11B", "quadrupole_coupling_size_MHz": 2.36, "highest_NQR_line_MHz": 1.18}, "O1": {"Vzz_1e21_V_per_m2": 1.64, "asymmetry": 0.62, "isotope": "17O", "quadrupole_coupling_size_MHz": 1.02, "highest_NQR_line_MHz": 0.286}, "O2": {"Vzz_1e21_V_per_m2": 2.11, "asymmetry": 0.02, "isotope": "17O", "quadrupole_coupling_size_MHz": 1.31, "highest_NQR_line_MHz": 0.392}, "O3": {"Vzz_1e21_V_per_m2": 6.82, "asymmetry": 0.74, "isotope": "17O", "quadrupole_coupling_size_MHz": 4.22, "highest_NQR_line_MHz": 1.17}}}, "structure": {"cell": {"a": 8.804, "c": 3.904}, "sites": [["K", "3f", 0.4045, 0, 0], ["Ta", "3g", 0.7537, 0, 0.5], ["B", "2d", "1/3", "2/3", 0.5], ["O", "3f", 0.7367, 0, 0], ["O", "3g", 0.1802, 0, 0.5], ["O", "6k", 0.1879, 0.6846, 0.5]], "relaxed_in": "r²SCAN", "starting_structure": "a measured one from the Crystallography Open Database"}, "ground_state": {"method": "r²SCAN", "program": "dft", "energy_above_hull_meV_per_atom": 0, "magnetic_order": "none"}, "notes_on_the_results": {"notes": ["By Löwdin's projections, B's p orbital along the axis of Vzz holds 0.57 electrons, and the two across it 0.64 each on average. These counts move charge from anions to cations, so they compare only between sites with like neighbours, and to about 0.03 electron. In our tests an imbalance of under 0.2 electron followed the gradient poorly."]}, "run_times": {"this_property": ["r²SCAN single point with electric field gradients (20 atoms, 250 k-points): 21 s on 4 vCPUs (AMD EPYC).", "r²SCAN single point (20 atoms, 250 k-points): 36 s on 4 vCPUs (AMD EPYC).", "Together these used 3.8 vCPU-minutes."]}}